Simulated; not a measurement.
{"formula": "Ag2CuMgF6", "space_group": "P2_1/c", "property": "electronic permittivity and Born charges", "method": {"name": "HSE06 perturbation theory, with the ions held, on the structure from r²SCAN, in its magnetic order", "program": "dft", "known_error": "In our tests of HSE06 on 15 magnetic insulators, beside four in which it gave no value or didn't finish, the electronic permittivity was typically 6% from the measured one, and no crystal's mean error was much over 10%, except in two compounds of Eu, whose values were 20 and 51% too high."}, "notes": ["The indices and the reflectance, at normal incidence, hold well below the gap and above the vibrations, and the polarisability is by Clausius and Mossotti's relation. A single permittivity is a mean over directions, and the single index and the reflectance follow from the mean electronic permittivity. The principal indices are listed lowest first, and the birefringence is their spread.", "Tensors have x along a and y in the plane of a and b, and a Born tensor is that of the atom at its site's listed position, with a row for each direction of the field. An element's sites are numbered in the structure's order.", "The structure's stability wasn't tested in HSE06.", "The remaining notes are on the crystal's structure and ground state.", "r²SCAN can choose the wrong magnetic order, or give one to a crystal that really has none."], "caution": "Some of these results are doubtful; see the notes after them.", "structure": {"cell": {"a": 5.639, "b": 5.658, "c": 9.414, "beta": 126.23}, "sites": [["Ag", "4e", 0.2569, 0.0283, 0.7504], ["Cu", "2a", 0, 0, 0], ["Mg", "2d", 0.5, 0, 0.5], ["F", "4e", 0.1702, 0.011, 0.2428], ["F", "4e", 0.2635, 0.7103, 0.0386], ["F", "4e", 0.3282, 0.2238, 0.0366]], "relaxed_in": "r²SCAN", "starting_structure": "a calculated one from the Alexandria database"}, "values": {"electronic_permittivity": 2.58, "refractive_index": 1.61, "principal_refractive_indices": [1.599, 1.603, 1.62], "birefringence": 0.02, "reflectance_below_the_gap": 0.054, "electronic_polarisability_Å3_per_formula_unit": 9.99, "electronic_permittivity_tensor": [[2.58, 0, -0.02], [0, 2.56, 0], [-0.02, 0, 2.62]], "born_charges_e": [{"site": "Ag", "mean": 1.4, "tensor": [[1.43, -0.08, 0], [-0.07, 1.37, 0], [-0.03, -0.02, 1.4]]}, {"site": "Cu", "mean": 2.18, "tensor": [[2.13, 0, -0.09], [-0.05, 2.11, 0.06], [0.01, 0.02, 2.31]]}, {"site": "Mg", "mean": 2.2, "tensor": [[2.17, -0.02, -0.06], [0, 2.18, -0.04], [0.02, -0.04, 2.25]]}, {"site": "F1", "mean": -1.16, "tensor": [[-1.06, -0.04, 0.09], [-0.06, -0.95, -0.03], [0.06, -0.02, -1.46]]}, {"site": "F2", "mean": -1.22, "tensor": [[-1.24, 0.09, -0.04], [0.08, -1.3, 0.04], [-0.05, 0.04, -1.11]]}, {"site": "F3", "mean": -1.22, "tensor": [[-1.28, -0.09, 0.02], [-0.08, -1.26, 0], [0.01, 0, -1.11]]}]}, "ground_state": {"method": "r²SCAN", "program": "dft", "energy_above_hull_meV_per_atom": 20, "magnetic_order": "antiferromagnetic", "kind_of_order_is_decided_in_this_method": false}, "notes_on_the_results": {"notes": ["Where the gap without exact exchange is narrow or closed, as it is here, HSE06's electronic permittivity can be far off.", "The remaining notes are on the crystal's structure and ground state.", "The magnetic order is undecided, since the lowest states are too close to rank with confidence.", "The gap depends on the order: in r²SCAN and on the same k-points, another state, with a net moment of 1.0 μB per formula unit, has a gap that is 0.14 eV narrower.", "Without a U, the gap in r²SCAN of a compound with moments on an open d shell can be several times too narrow."]}, "run_times": {"this_property": ["HSE06 single point (20 atoms, 36 k-points, spin-polarised): 84 s on 16 vCPUs (Intel Xeon).", "HSE06 DFPT permittivity and Born charges with their ground state (20 atoms, 36 k-points, further k-points of its own for the field's response, spin-polarised): 23 min on 32 vCPUs (Intel Xeon).", "Together these used 13 vCPU-hours."]}}